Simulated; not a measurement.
{"step": "tmm* → CH2CCH2* + CH2*", "abbreviations": {"tmm": "trimethylenemethane, C4H6"}, "face": "HfN(100)", "about": "Part of a network of reactions for the thermal atomic layer deposition of HfN on itself. The slab was cut from the crystal at rev-vdW-DF2's lattice (a = 4.529 Å), and is 6.9 Å thick, with its lowest 50% of atoms held and Hf and N outermost. In rev-vdW-DF2 it had the lowest surface energy of 6 endings with the film's own formula, of 6 low-index faces that aren't polar, each in its smallest cell. In rev-vdW-DF2's tests of this slab with Cl, CO and an adatom, a finer k-mesh than the energies' moved an energy of adsorption by up to 0.02 eV (1.1%), a wider cell (where the site was the same) by 0.01 eV (0.6%), and more held layers by 0.07 eV (3.0%), where the percentages are of those energies' mean size. Its low work function can bring the program's warning of density in the vacuum, but 7.5 Å more vacuum moved the energies of NH₃, NH₂ and Br by at most 0.001 eV (0.1% of their binding). Vibrations are taken on a rigid slab, so by the reduced mass the stretch of a bond to one of its N, other than H's, can be a quarter or more too low.", "method": "Plane-wave PAW DFT in our DFT code. rev-vdW-DF2 made the structures and vibrations, from starts that learned potentials proposed, and r²SCAN+rVV10, optB88-vdW and RPBE are single points on those structures. optB88-vdW is close kin to rev-vdW-DF2, so their agreement shows little, and RPBE has no dispersion, so it binds large fragments too weakly. A star marks what is adsorbed. Each fragment is alone in its cell on a clean face, where a film that grows is crowded and rough. Energies are electronic, with no zero-point energy unless they say so. The slab is Hf40N40, with its lowest 40 atoms held, in a cell of 1.03 nm² by 22.5 Å, with a dipole correction. Its k-mesh is 2×2 shifted for structures and 3×3 for energies, which are extrapolated from a Gaussian smearing of 0.2 eV. Each energy had a search for lower electronic states. rev-vdW-DF2's also tested for a magnet, and the other methods have spin only where it found one. Wavenumbers are with the slab held still, so by the reduced mass the stretch of a bond to one of its atoms is too low, by up to about half where that atom is much the lighter. Reactants and products are each at their lowest found, and apart, from runs that aren't among those timed here. Atoms count as bonded within 1.22 times the sum of their covalent radii plus 0.1 Å, and hollows of different stacking aren't told apart.", "search": "The learned potential PET-MAD began 18 scans and 40 guesses with the bonds half made, and refined the lowest, which it also tried at 24 other places. Another learned potential climbed from 32 copies of the lowest tops. DFT tried 1 of the lowest paths, and a lower one may exist. Moves between sites and conformers are taken to be faster than the step. One calculator jumped between all these structures, which is the likely cause of any warning on its trajectory's energy.", "known_errors": ["Against 15 barriers of small molecules on Ru, Rh, Ir and NiAl, derived from measurements (three are those of functionals that match molecular beams, one of them RPBE), the mean absolute error was 0.41 eV (46% of the mean size) in rev-vdW-DF2, 0.50 (55%) in r²SCAN+rVV10, 0.35 (39%) in optB88-vdW and 0.16 (18%) in RPBE. On average rev-vdW-DF2 put the 7 from the gas 0.56 eV (77%) too low, the 5 splittings on the surface 0.29 eV (31%) too low and the 3 recombinations 0.28 eV (22%) too high. In rev-vdW-DF2, 29 differences between them of over 0.2 eV (0.87 on average) were 58% off, and 86% had the right sign. So rev-vdW-DF2 missed our pass mark (0.2 eV and 25%, with differences under 50% off and 85% right in sign). RPBE met it. Trends between faces are barely tested. No measured case had a halogen, a precursor or a large ligand, or was on Mo or a silicide.", "A random 162 steps were searched again on PET-MAD alone, about three times as hard and from another seed. In rev-vdW-DF2 its top was over 0.1 eV lower (about 14% of a typical barrier) in 24, and that much higher in 11. Only 10 of the lower ones were converged saddles that lead to the products, and those were at most 0.5 eV lower.", "As a test of the program alone, VASP made r²SCAN+rVV10 single points on the same structures for 1099 steps of smaller fragments without spin. Its barriers differed from our DFT code's by a mean 0.004 eV (0.6% of their mean size), and by at most 0.03."], "outcome": "The top is a saddle that was converged on DFT's forces, with a negative curvature along its mode. DFT relaxations from its two sides gave the structures before and after it. Those could stop at 0.05 eV/Å, so either may be a shelf and no true minimum.", "top_above_the_reactants_eV": {"rev-vdW-DF2": 2.09, "r²SCAN+rVV10": 1.99, "optB88-vdW": 2.05, "RPBE": 2.14, "range": "0.15 eV, 7% of their mean size (0.10 eV without RPBE)"}, "reaction_energy_eV": {"rev-vdW-DF2": 1.45, "r²SCAN+rVV10": 1.23, "optB88-vdW": 1.34, "RPBE": 1.35, "range": "0.22 eV, 16% of their mean size (0.22 eV without RPBE)", "signs": "agree"}, "rates": {"about": "By transition-state theory, at kT/h over the highest in free energy of the top and the two sides, with no tunnelling, diffusion or count of equivalent paths. Where two fragments meet, a constant is per site, and is to be multiplied by both coverages. The adsorbate's atoms vibrate harmonically on a rigid slab, with imaginary modes and those under 50 cm⁻¹ raised to that, which understates the entropy of what is loosely bound.", "°C": [200, 300, 400], "forward": {"rev-vdW-DF2_zero_point_change_to_the_top_eV": -0.14, "rev-vdW-DF2_prefactor_over_the_top_at_300_°C_per_s": "7.4e+12", "log10_rate_constant_per_s": {"rev-vdW-DF2": [-8.0, -4.3, -1.7], "r²SCAN+rVV10": [-7.0, -3.4, -0.9], "optB88-vdW": [-7.6, -3.9, -1.4], "RPBE": [-8.6, -4.8, -2.1], "range": [1.6, 1.4, 1.2], "range_without_RPBE": [1.0, 0.9, 0.8]}}, "backward": {"rev-vdW-DF2_zero_point_change_to_the_top_eV": -0.01, "rev-vdW-DF2_prefactor_over_the_top_at_300_°C_per_s": "4.6e+12", "log10_rate_constant_per_s": {"rev-vdW-DF2": [6.0, 7.2, 8.0], "r²SCAN+rVV10": [4.7, 6.1, 7.1], "optB88-vdW": [5.2, 6.5, 7.4], "RPBE": [4.2, 5.7, 6.8], "range": [1.8, 1.5, 1.2], "range_without_RPBE": [1.3, 1.1, 0.9]}}}, "in_rev-vdW-DF2": {"apart": {"tmm*": "C to 1 Hf (×3)", "CH2*": "C to 2 Hf", "CH2CCH2*": "C to 1 Hf (×3)"}, "along_the_path": {"before": {"eV_against_the_top_on_the_structures_mesh": -1.69, "parting_C4–C8_Å": 1.45, "bonded": "C to 1 Hf (×3); C to 2 Hf"}, "top": {"eV_against_the_top_on_the_structures_mesh": 0.0, "parting_C4–C8_Å": 2.31, "bonded": "C to 1 Hf (×2); C to 2 Hf (×2)"}, "after": {"eV_against_the_top_on_the_structures_mesh": -0.12, "parting_C4–C8_Å": 2.85, "bonded": "C to 2 Hf (×3); C to 1 Hf"}}, "at_the_top": {"bonds_to_the_slab_Å": {"C1–Hf(s)": [2.35], "C4–Hf(s)": [2.2, 2.54], "C5–Hf(s)": [2.41], "C8–Hf(s)": [2.29, 2.45]}, "own_bonds_Å": {"C1–C4": 1.48, "C4–C5": 1.4}, "bader_charge_e": -1.86, "bader_charges_e": {"C1": -0.39, "C4": -0.36, "C5": -0.31, "C8": -0.7}, "work_function_eV": {"clean": 2.87, "with_it": 3.39}, "d_band_centre_of_the_bonded_atoms_when_clean_eV": 1.44, "largest_move_of_a_slab_atom_Å": 0.43, "wavenumbers_cm-1": "235i 148 187 191 265 327 350 359 438 492 505 515 567 707 745 810 833 867 983 1061 1304 1314 1345 1435 2850 2888 2897 2992 2999 3021", "structure_Å": "C1 0.00 0.00 2.23; H2 -0.76 -0.79 2.40; H3 -0.06 0.75 3.03; C4 1.36 -0.55 2.01; C5 1.93 -1.73 2.49; H6 3.02 -1.87 2.36; H7 1.54 -2.26 3.37; C8 2.74 1.30 2.00; H9 3.25 0.61 2.69; H10 2.21 2.06 2.60; Hf(s) 1.06 0.79 0.29; Hf(s) 1.99 -2.12 0.11; Hf(s) 3.97 1.82 0.13"}}, "run_times": ["a search for a fragment's poses with the learned potential PET-MAD (90 atoms): 256 s on 16 vCPUs (AMD EPYC).", "a search for a step's saddles with the learned potential PET-MAD (90 atoms): 909 s on 16 vCPUs (Intel Xeon).", "rev-vdW-DF2 search for a saddle and its ends in our DFT code, with the learned potential PET-MAD choosing the steps (90 atoms): 1,335 s on 16 vCPUs (Intel Xeon).", "rev-vdW-DF2 relaxation of a slab in our DFT code (80 atoms): 41 s on 16 vCPUs (AMD EPYC).", "rev-vdW-DF2 single point on a slab in our DFT code, with a search for lower electronic states, 3 runs (80 to 90 atoms): 29 to 457 s each on 16 vCPUs (AMD EPYC).", "r²SCAN+rVV10 single point on a slab in our DFT code, with a search for lower electronic states, 2 runs (80 to 90 atoms): 368 to 399 s each on 16 vCPUs (Intel Xeon).", "optB88-vdW single point on a slab in our DFT code, with a search for lower electronic states, 2 runs (80 to 90 atoms): 116 to 164 s each on 16 vCPUs (Intel Xeon).", "RPBE single point on a slab in our DFT code, with a search for lower electronic states, 2 runs (80 to 90 atoms): 50 to 51 s each on 16 vCPUs (AMD EPYC).", "searches for saddles and their ends with a learned potential, and not DFT (90 atoms): 33 s on one shared H100.", "rev-vdW-DF2 force constants of an adsorbate by finite differences in our DFT code, 2 runs (90 atoms): 448 to 752 s each on 16 vCPUs (AMD EPYC)."]}